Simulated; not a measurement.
{"formula": "C11H11F3O4", "space_group": "C2", "property": "band gap", "method": {"name": "HSE06, without phonons or spin–orbit coupling, but for the values that name the coupling", "program": "dft", "known_error": "In our tests on crystals of molecules or rare-gas atoms, HSE06's gap was 2 to 4.6 eV narrower than our G₀W₀'s and 3.8 narrower than one measured band gap, though 0.3 above one edge of absorption."}, "notes": ["Coordinates of k are in the reciprocal axes of the conventional cell."], "values": {"band_gap_eV": 4.97, "gap_type": "direct", "valence_top_at": "zone-boundary point k = (0.5, 0.5, 0)", "conduction_bottom_at": "zone-boundary point k = (0.5, 0.5, 0)", "least_direct_gap_eV": 4.97, "band_gap_with_spin_orbit_eV": 4.97}, "structure": {"cell": {"a": 13.151, "b": 4.75, "c": 16.198, "beta": 98.05}, "sites": [["C", "4c", 0.0359, 0, 0.3907], ["C", "4c", 0.054, 0.8067, 0.3305], ["C", "4c", 0.1163, 0.2333, 0.8325], ["C", "4c", 0.1174, 0.1668, 0.4244], ["C", "4c", 0.1409, 0.7443, 0.1471], ["C", "4c", 0.1485, 0.7718, 0.3029], ["C", "4c", 0.1603, 0.5827, 0.2304], ["C", "4c", 0.1999, 0.0117, 0.844], ["C", "4c", 0.207, 0.5814, 0.0928], ["C", "4c", 0.2132, 0.138, 0.3986], ["C", "4c", 0.2292, 0.9419, 0.339], ["H", "4c", 0.0077, 0.5785, 0.1033], ["H", "4c", 0.0391, 0.0194, 0.5897], ["H", "4c", 0.0216, 0.0922, 0.906], ["H", "4c", 0.0614, 0.1769, 0.7779], ["H", "4c", 0.1071, 0.4037, 0.2287], ["H", "4c", 0.1264, 0.3386, 0.007], ["H", "4c", 0.1484, 0.4383, 0.8204], ["H", "4c", 0.1668, 0.8116, 0.8606], ["H", "4c", 0.1704, 0.9583, 0.1562], ["H", "4c", 0.1952, 0.4238, 0.6796], ["H", "4c", 0.2263, 0.7071, 0.0406], ["O", "4c", 0.0369, 0.7683, 0.1131], ["O", "4c", 0.0647, 0.2616, 0.9042], ["O", "4c", 0.1578, 0.3258, 0.0651], ["O", "4c", 0.2369, -0.0199, 0.7648], ["F", "4c", 0.0259, 0.6452, 0.7033], ["F", "4c", 0.1054, 0.3564, 0.4833], ["F", "4c", 0.2103, 0.8062, 0.5678]], "relaxed_in": "r²SCAN+rVV10", "starting_structure": "a measured one from the Crystallography Open Database"}, "ground_state": {"method": "r²SCAN+rVV10", "program": "dft", "energy_above_hull_meV_per_atom": 300, "band_gap_eV": 4.08, "magnetic_order": "none"}, "notes_on_the_results": {"notes": ["The valence bands are as high at a point near k = (0.17, 0.53, 0), to within 0.01 eV.", "Spin–orbit coupling doesn't change the gap in r²SCAN on this structure, and so is taken not to change HSE06's.", "The remaining notes are on the crystal's structure and ground state.", "Its volume ends 6% smaller than in the measured structure from which it began. The calculation leaves out thermal and zero-point expansion."]}, "run_times": {"this_property": ["HSE06 single point with band energies (58 atoms, 15 k-points, bands at 6 k-points): 2.0 min on 16 vCPUs (Intel Xeon).", "r²SCAN single point, 2 runs (58 atoms): 14 s (25 k-points) and 36 s (96 k-points) on 16 vCPUs (Intel Xeon).", "r²SCAN single point with band energies, 3 runs (58 atoms, 25 k-points): from 15 s (bands at 15 k-points) to 59 s (bands at 46 k-points) on 16 vCPUs (Intel Xeon), summing to 1.8 min.", "r²SCAN+SOC single point with band energies (58 atoms, 25 k-points, with a search for the band edges over many further k-points): 4.5 min on 16 vCPUs (Intel Xeon).", "Together these used 2.4 vCPU-hours.", "Of these, the runs added for a study of the band edges with spin–orbit coupling (methods run: r²SCAN, r²SCAN+SOC) used 1.9 vCPU-hours.", "A calculation may also rest on runs that weren't added for it."]}}